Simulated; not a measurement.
{"formula": "CaLaAgSi3", "space_group": "Fmmm", "property": "relaxed structure and formation energy", "method": {"name": "r²SCAN", "program": "dft", "known_error": "On alloys and other crystals with few anions or none in our tests, it missed measured formation enthalpies by 0.05 eV per atom and volumes by 1.5% on average. Its competing phases and elements may have used one too. Put on one zero, their energies agreed within 0.13 meV per atom in nine of ten, but about one magnetic run in fifty ended in another state."}, "notes": ["A learned potential took the relaxation's first steps, and DFT finished it. No distortion of lower symmetry was looked for, except any that an order of spins or orbitals brings, so the crystal may be unstable against one.", "The hull is built from a list of measured and predicted phases of these elements, in the same method. Most of those were relaxed by a learned potential and then loosely by DFT, which in a few left the potential's cell as it was.", "In our tests the cohesive energies of 22 transition metals missed by 0.4 eV per atom on average, and a compound carries its elements' errors in proportion.", "The states at the Fermi level are averaged over about 0.1 eV.", "A label such as Si1 counts that element's sites, in the structure's order.", "The formation energy is relative to fcc Ca, double hcp La, fcc Ag and diamond Si.", "Our list of phases has no other structure of this formula, so none was compared."], "structure": {"cell": {"a": 8.336, "b": 8.784, "c": 14.483}, "sites": [["Ca", "8f", 0.25, 0.25, 0.25], ["La", "8h", 0, 0.2443, 0], ["Ag", "8i", 0, 0, 0.3302], ["Si", "8i", 0, 0, 0.1618], ["Si", "16n", 0.2464, 0, 0.0814]], "relaxed_in": "r²SCAN", "before_relaxation": {"source": "a calculated one from the Open Quantum Materials Database", "space_group": "Fmmm", "cell": {"a": 8.351, "b": 8.697, "c": 14.555}, "sites": [["Ca", "8f", 0.25, 0.25, 0.25], ["La", "8h", 0, 0.245, 0], ["Ag", "8i", 0, 0, 0.3294], ["Si", "8i", 0, 0, 0.161], ["Si", "16n", 0.246, 0, 0.0811]]}}, "values": {"formation_energy_eV_per_atom": -0.633, "energy_above_hull_meV_per_atom": 0, "cohesive_energy_eV_per_atom": 4.45, "band_gap_eV": 0.0, "states_at_fermi_level_per_eV_per_atom": 0.41, "unenhanced_sommerfeld_coefficient_mJ_per_K2_per_mol_of_atoms": 0.97, "density_g_per_cm3": 4.65, "volume_Å3_per_atom": 22.09, "magnetic_order": "none", "dimensions_of_bonding": 3, "is_polar": false, "nearest_neighbours_Å": {"Si–Si": 2.36, "Ag–Si": 2.44, "La–Si": 3.18, "Ca–Ag": 3.24}, "neighbours": {"Ca": "4 Ag at 3.24 Å and 8 Si (4 at 3.28 and 4 at 3.29 Å)", "La": "10 Si (2 at 3.18, 4 at 3.20 and 4 at 3.30 Å) and 2 Ag at 3.33 Å", "Ag": "3 Si (1 at 2.44 and 2 at 2.47 Å), 4 Ca at 3.24 Å and 2 La at 3.33 Å", "Si1": "2 Si at 2.36 Å, 1 Ag at 2.44 Å, 2 La at 3.18 Å and 4 Ca at 3.29 Å", "Si2": "2 Si at 2.36 Å, 1 Ag at 2.47 Å, 4 La (2 at 3.20 and 2 at 3.30 Å) and 2 Ca at 3.28 Å"}, "lowest_mixture_of_other_formulas": [{"formula": "Ca2AgSi3", "space_group": "Fmmm", "share_of_atoms": 0.5, "formation_energy_eV_per_atom": -0.516, "structure_is_from": "the Materials Project"}, {"formula": "La2AgSi3", "space_group": "Fmmm", "share_of_atoms": 0.5, "formation_energy_eV_per_atom": -0.743, "structure_is_from": "OQMD"}], "energy_above_that_mixture_meV_per_atom": -3}, "notes_on_the_results": {"notes": ["The relaxed crystal is itself among the listed phases, one from OQMD.", "No lower state came from starting with parallel or opposed spins."]}, "run_times": {"relaxation_and_ground_state": ["The learned potential PET-MAD, first guess at the structure, which DFT may not use (12 atoms): 12 s on 4 vCPUs (AMD EPYC).", "r²SCAN single point, 7 runs (12 atoms): from 12 s (147 k-points, light settings) to 42 s (147 k-points, spin-polarised, light settings) on 4 vCPUs (AMD EPYC), summing to 2.5 min.", "r²SCAN single point, 5 runs: from 11 s (12 atoms, 360 k-points) to 30 s (24 atoms, 72 k-points, spin-polarised, light settings) on 16 vCPUs (AMD EPYC), summing to 96 s.", "r²SCAN relaxation (12 atoms, 147 k-points, 5 steps): 15 s on 16 vCPUs (AMD EPYC).", "r²SCAN single point with band energies (12 atoms, 192 k-points, bands at 160 k-points): 16 s on 16 vCPUs (AMD EPYC).", "Together these used 45 vCPU-minutes."]}}